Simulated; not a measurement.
{"formula": "Ca4IrGa", "space_group": "C2/c", "property": "orbital make-up of the electronic states", "method": {"name": "r²SCAN, with Löwdin's projections of the states", "program": "our DFT code", "known_error": "In our tests on 61 crystals, our DFT code and VASP agreed within 0.05 eV on a centre and 1 point on a share nine times in ten, but another choice of orbitals often changes a share by 10 to 60% of itself, and typically moves a centre by 0.1 eV, or by 0.3 for an early metal's d and 0.7 for a metal's p."}, "notes": ["Our DFT code projects the states on free atoms' orbitals, made orthogonal by Löwdin's method, and our own script averages over energy, so counts and shares are approximate.", "A shell's centre is the mean energy of the middle 80% of its filled states, over all its element's atoms, and its marks are the means around their 10% and 90% points. Its count includes its share of the bonds, so a formally empty shell has one too.", "Energies are from the Fermi level, and states are counted down to −12 eV, or −17 for Ga 4s and Ga 4p. A shell may have gaps between its marks, so its centre is a mean and needn't be a level. Weight in a distant band can pull a mark far out, and the centre too.", "Densities of states are of both spins, and are converged to about 5%, except beside narrow peaks and in dips. Those at the Fermi level are averaged over about 0.1 eV, so beside a steep edge they take in its tail.", "The rest of the states lies in shells that aren't named, such as most elements' outer s, or in no orbital, as between the atoms. Most metals' empty p shells aren't projected on, so their neighbours' counts and shares take in part of that weight.", "The empty d shell of Ca is projected on for the shares, and not for the counts.", "The d shell of Ca is wide enough to take in part of the neighbours' states, so its weight at the Fermi level can be too high.", "These states are calculated without spin–orbit coupling, which would split Ir 5d."], "values": {"filled_shells": {"Ir 5d": {"electrons_per_atom": 8.8, "centre_eV": -2.13, "lower_mark_eV": -2.8, "upper_mark_eV": -1.0}, "Ga 4s": {"electrons_per_atom": 1.7, "centre_eV": -5.79, "lower_mark_eV": -6.3, "upper_mark_eV": -3.3}, "Ga 4p": {"electrons_per_atom": 3.5, "centre_eV": -1.08, "lower_mark_eV": -2.4, "upper_mark_eV": -0.3}}, "states_at_the_fermi_level_per_eV_per_atom": 0.37, "mean_states_per_eV_per_atom_in_ranges_from_the_fermi_level": {"−1.5 to 0 eV": 0.7, "−0.3 to 0 eV": 0.34, "0 to 0.3 eV": 0.57, "0 to 1.5 eV": 0.73}, "shares_at_the_fermi_level_percent": {"Ca 3d": 41, "Ga 4p": 28, "Ir 5d": 6, "Ga 4s": 1, "the rest": 24}, "states_at_the_fermi_level_per_eV_per_atom_of_its_element": {"Ca 3d": 0.23, "Ir 5d": 0.14, "Ga 4s": 0.017, "Ga 4p": 0.61}}, "structure": {"cell": {"a": 9.097, "b": 13.551, "c": 6.167, "beta": 116.58}, "sites": [["Ca", "8f", 0.1175, 0.1703, 0.0758], ["Ca", "8f", 0.2108, 0.4349, 0.3094], ["Ir", "4e", 0, 0.002, 0.25], ["Ga", "4e", 0, 0.6347, 0.25]], "relaxed_in": "r²SCAN", "starting_structure": "a calculated one from the Alexandria database"}, "ground_state": {"method": "r²SCAN", "program": "our DFT code", "energy_above_hull_meV_per_atom": 26, "magnetic_order": "none"}, "notes_on_the_results": {"notes": ["Within 1.5 eV of the Fermi level the density of states, per eV and atom and averaged over about 0.1 eV, is highest (1.07) at −0.95 eV. It stays above half of that from −1.73 to −0.33 eV, which reaches beyond those 1.5 eV. Within 1.5 eV of the Fermi level it is lowest (0.32) at −0.10 eV."]}, "run_times": {"this_property": ["Our DFT code, r²SCAN single point with density of states, 2 runs (12 atoms, 175 k-points, 1,200-point k-mesh for the density of states): 60 to 69 s each on 16 vCPUs (AMD EPYC).", "Of these, the runs added for the analysis of the shells (methods run: r²SCAN) used 16 vCPU-minutes.", "Of these, the runs added for the analysis of the Fermi level (methods run: r²SCAN) used 18 vCPU-minutes.", "A calculation may also rest on runs that weren't added for it."]}}